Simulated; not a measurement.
{"formula": "Y3Ge6N11", "space_group": "P4bm", "property": "Pockels effect", "method": {"name": "r²SCAN perturbation theory for χ⁽²⁾, the Raman tensors, the Born charges and the vibrations at Γ, in a clamped cell at 0 K and at low optical frequency", "program": "The DFT code, with our own scripts for combining those by Veithen, Gonze and Ghosez's formula", "known_error": "In our tests of χ⁽²⁾, from which the electrons' part follows, on 17 crystals with gaps over 1.5 eV in r²SCAN, a main entry was typically 15% from the one measured with infrared light and at worst 3 times it, in NaNO₂, and small entries were far rougher."}, "notes": ["The electrons' response keeps r²SCAN's own gap, which is about 3.4 eV on its k-mesh, though a mesh can miss the band edges. The electrons' part of r doesn't rest on the vibrations, and is given for its own best directions.", "The remaining notes are on the crystal's structure and ground state.", "The gap in r²SCAN is typically 20 to 30% too narrow, by our tests."], "values": {"largest_r_pm_per_V": null, "largest_n3r_pm_per_V": null, "largest_n3r_over_the_permittivity_along_the_field_pm_per_V": null, "largest_electrons_part_pm_per_V": 0.85, "refractive_indices_for_light_polarised": {"across c": 2.315, "along c": 2.307}}, "structure": {"cell": {"a": 10.261, "c": 5.107}, "sites": [["Y", "2a", 0, 0, 0], ["Y", "4c", 0.1824, 0.6824, 0.0075], ["Ge", "4c", 0.379, 0.879, 0.0792], ["Ge", "8d", 0.0799, 0.2071, 0.5624], ["N", "2b", 0.5, 0, 0.1345], ["N", "4c", 0.3506, 0.8506, 0.726], ["N", "8d", 0.0795, 0.8165, 0.7082], ["N", "8d", 0.0857, 0.2123, 0.2026]], "relaxed_in": "r²SCAN", "starting_structure": "a calculated one from the Materials Project"}, "ground_state": {"method": "r²SCAN", "program": "dft", "energy_above_hull_meV_per_atom": 34, "magnetic_order": "none"}, "notes_on_the_results": {"notes": ["No r is given. A vibration at Γ is imaginary, at 150i cm⁻¹, so in r²SCAN the crystal would distort, unless zero-point motion or heat holds it. The ions' response is given only at a minimum. That vibration's kinetic energy is 92% N. Moving the atoms along the vibration at 150i cm⁻¹ would lower the space group to Cm or Pc, or further, depending on how its components are combined."]}, "run_times": {"this_property": ["r²SCAN DFPT Raman tensors and χ⁽²⁾ with their ground state (40 atoms, 12 k-points, 16-point k-mesh for the density and further k-points of its own for the field's response): 4.3 min on 16 vCPUs (AMD EPYC).", "r²SCAN DFPT Γ-point phonons, permittivity and Born charges with their ground state (40 atoms, 24 k-points, further k-points of its own for the field's response): 8 s on one H100 GPU.", "Together these used 69 vCPU-minutes and 8 s of an H100."]}}